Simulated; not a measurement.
{"material": "amorphous Ge₃₁Se₅₇S₁₂", "nominal_atomic_percent": {"Ge": 31.0, "S": 12.0, "Se": 57.0}, "how_its_cells_were_made": "A learned potential (a NEP) cooled 6 melts of about 100 atoms (starting temperature 1200 K) at 0.7 K/ps, under 0.3 GPa, and another, PET-MAD, annealed them. VASP, in r²SCAN+rVV10 without spin, then relaxed each glass's atoms and volume at 0 K. The melts were cooled under a load, which was chosen to bring six trial glasses near their measured densities. So fast a quench leaves more disorder than a real glass has, and the composition may really crystallise or unmix.", "cell": "Number 1 of 6. One cell's values scatter about the glass's.", "atoms_in_the_cell": {"Ge": 31, "S": 12, "Se": 57}, "structure": {"method": "A learned potential's quench, last relaxed in r²SCAN+rVV10 by our DFT code.", "cubic_cell_side_angstrom": 14.503, "positions_angstrom": {"Ge": [[2.35, 1.24, 14.22], [6.29, 6.29, 4.83], [9.16, 11.79, 2.87], [12.8, 5.95, 1.95], [12.0, 3.14, 6.87], [13.58, 8.35, 3.64], [10.1, 8.91, 8.31], [3.14, 2.0, 5.77], [2.56, 13.43, 6.7], [6.99, 7.88, 7.31], [0.58, 9.99, 12.81], [0.49, 12.75, 14.02], [11.39, 3.88, 0.32], [0.27, 1.25, 7.98], [2.57, 10.42, 9.67], [12.66, 10.56, 3.09], [9.8, 11.77, 9.36], [11.45, 12.86, 0.48], [4.59, 10.23, 12.19], [13.83, 7.05, 11.05], [9.95, 0.83, 8.74], [6.6, 7.01, 13.01], [8.68, 13.54, 12.22], [4.84, 5.19, 0.27], [8.44, 3.03, 6.53], [1.43, 10.51, 4.56], [6.56, 11.94, 0.59], [12.81, 6.75, 8.16], [9.32, 3.06, 12.17], [1.4, 2.41, 11.13], [3.25, 3.47, 2.25]], "S": [[11.66, 8.19, 6.89], [10.93, 2.82, 8.88], [13.25, 1.35, 6.37], [2.07, 0.21, 4.95], [2.69, 5.18, 0.93], [11.25, 6.11, 0.33], [2.54, 13.55, 14.08], [0.89, 10.72, 0.37], [4.25, 11.79, 10.71], [8.68, 7.25, 8.64], [0.44, 8.67, 5.38], [4.37, 14.19, 7.77]], "Se": [[0.17, 7.37, 1.77], [2.87, 10.0, 2.71], [13.88, 1.76, 10.1], [9.61, 2.7, 1.32], [11.39, 13.53, 9.22], [5.85, 13.11, 2.56], [2.09, 2.77, 7.75], [10.96, 13.06, 12.64], [13.68, 4.84, 7.1], [9.01, 10.8, 7.33], [0.83, 13.47, 8.29], [3.36, 1.08, 11.01], [10.52, 3.38, 5.13], [4.58, 10.79, 14.48], [0.76, 5.67, 12.31], [10.66, 10.76, 4.37], [7.69, 8.22, 5.05], [5.15, 5.22, 12.43], [7.08, 2.64, 4.44], [8.49, 1.15, 10.89], [11.92, 6.7, 4.02], [3.02, 11.18, 6.22], [14.34, 12.12, 3.77], [4.79, 9.31, 3.82], [2.51, 8.86, 11.9], [7.02, 13.94, 13.82], [8.37, 10.5, 1.01], [13.25, 3.62, 1.75], [7.26, 12.21, 4.22], [2.04, 1.5, 2.03], [13.46, 14.12, 0.7], [5.81, 9.77, 8.11], [10.96, 9.92, 10.27], [7.66, 4.78, 3.65], [11.63, 3.02, 12.61], [6.06, 7.14, 0.83], [5.4, 3.12, 1.34], [3.87, 8.53, 8.68], [3.02, 4.04, 4.54], [0.5, 2.34, 13.32], [14.46, 12.06, 11.8], [8.5, 4.81, 10.8], [1.99, 4.66, 10.61], [11.92, 10.56, 0.82], [10.01, 13.85, 2.06], [6.48, 8.93, 11.62], [0.25, 7.86, 9.03], [8.87, 6.52, 12.33], [8.62, 0.47, 6.93], [4.33, 6.96, 3.67], [13.22, 8.55, 12.78], [5.3, 1.17, 6.35], [11.77, 6.19, 10.21], [8.04, 3.21, 14.15], [5.76, 5.86, 7.11], [4.26, 1.98, 13.03], [7.77, 12.26, 10.46]]}}, "density": {"method": "The volume that VASP's r²SCAN+rVV10 gave after the learned potential's quench.", "known_error": "It was about 4% under the measured density in 32 chalcogenide glasses and films.", "g_per_cm3": 3.89}, "thermal_conductivity": {"method": "Calculated by the harmonic theory of Allen and Feldman, in r²SCAN+rVV10 without spin, by our plane-wave PAW DFT code. That relaxed the cell's atoms again at its volume, to 0.003 eV/Å, and found its force constants by perturbation theory, at 300 eV and Γ. They were interpolated to 4×4×4 wavevectors, with the long-ranged forces of the Born charges. A mode's diffusivity sums its couplings to the others by the heat flux, and we gave that sum's delta function a Gaussian's standard deviation of 0.45 meV, which is four spacings of the lower half of the modes. The modes have Bose–Einstein statistics, and the structure is frozen at every temperature. Anharmonicity, the long free paths of sound waves, any electrons' heat and a film's interfaces are left out.", "known_error": "It usually reads low, and it failed its check on changes. For about 35 chalcogenide glasses and films at room temperature, it gave a median of about 0.75 of the measured value, and 0.6 to 1.15 for eight in ten. Most bulk selenides read about 0.7, as did Ge₂Sb₂Te₅, the best-measured film, while one laboratory's films and two Te-rich glasses mostly read high. It followed the changes among bulk Ge–Ga–Se glasses, but among like tellurides it did worse than assuming none. Other temperatures are unchecked, and many such glasses soften or crystallise below 600 K.", "at_300_k_w_per_m_k": 0.15, "along_x_y_and_z_at_300_k_w_per_m_k": [0.146, 0.162, 0.141], "by_temperature_w_per_m_k": {"100 K": 0.133, "150 K": 0.142, "200 K": 0.146, "250 K": 0.148, "300 K": 0.15, "400 K": 0.151, "500 K": 0.152, "600 K": 0.152}}, "dielectric_response": {"method": "Perturbation theory in r²SCAN+rVV10 by our DFT code, on one shifted k-point, with the ions' part from the harmonic modes at Γ. One soft mode can dominate that part in a cell.", "known_error": "These weren't checked against measurements, and defect levels in a quenched cell's gap can inflate them. In 99 chalcogenide cells the electronic constant was a median 6% above that of a method in VASP, and the static one 9%.", "electronic_dielectric_constant": 5.91, "static_dielectric_constant": 7.87, "mean_born_charges_e": {"Ge": 2.38, "S": -1.51, "Se": -0.98}}, "run_times": ["r²SCAN+rVV10 relaxation, perturbation theory with a field and Allen–Feldman sums in our DFT code (100 atoms): 1,137 s on 16 vCPUs (AMD EPYC)."]}